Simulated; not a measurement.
{"material": "amorphous Ta₀.₈Al₀.₂O₂.₃ on GaN", "family": "amorphous insulators on GaN and silicon carbide", "design": {"channel": "GaN", "host": "Ta", "guest": "Al", "share": 0.2, "nitrogen": 0}, "what": "one periodic stack of amorphous Ta₀.₈Al₀.₂O₂.₃ and GaN(0001), with two interfaces", "formula": "Al6Ga120Ta24H18N120O78", "method": "Quenched from the melt with the learned potential PET-MAD, and partly relaxed in r²SCAN with the channel's inner planes held. The barriers use this stack's line-up, HSE06 edges for the channel, and dielectric-dependent PBE0 edges for the vibrating glass. The channel is two mirrored halves, whose backs are capped with hydrogen and face each other across a gap.", "check_against_measurements": {"summary": "Barriers for holes were compared with 18 photoemission values from three groups, mostly of simple oxides on GaN. A change of insulator within one group's values was 0.63 eV off, against 1.03 eV for predicting no change, but among the metal oxides alone it was hardly better than predicting no change. Barriers for electrons failed the same check (1.6 eV off, no better than no change), and oxynitrides, the interface's own dipole and the other properties are unchecked.", "properties": {"barrier for holes": {"bar": "missed, with an error in a change of 0.63 eV, where 0.5 was allowed and predicting no change gives 1.03", "least_change_taken_as_resolved": "0.65 eV"}}, "failed": {"barrier for electrons": "an error in a change of 1.63 eV, against a bar of 0.50 and 1.60 for predicting no change"}}, "known_limit": "Against 12 measured cases on GaN and SiC, ten of this method's conduction edges were within about 0.8 eV, as often high as low. MgO's was about 3 eV too low, and that of an oxide of Al and Ti 1.5 eV too high. So a change in the barrier for electrons between insulators was no better than predicting none.", "caveats": ["By our own rule, a cell is partly crystallised if its cations' strongest Bragg peak is over half a perfect crystal's. Glassy ones have 0.15 to 0.4 of it, and some lie between.", "The hybrid's gaps of these glasses can miss those of real films by about 2 eV either way. Silica's is 9.9 eV against a measured 8.9 (Afanas'ev and Stesmans, 2000), and MgO's barriers on GaN are 2.3 eV for holes and 0.1 for electrons, against a measured 1.2 and 2.8 (Supardan and colleagues, 2019)."], "against_photoemission": "This very pair wasn't compared. In the check's Ta₂O₅ on GaN, the insulator's conduction edge over the channel's valence edge is 0.78 eV above one group's measured value, and the barrier for holes is 0.44 eV above one group's measured value. This design may miss by another amount.", "quench_ps": 13.8, "partly_crystallised": false, "strongest_bragg_peak_of_the_cations": 0.279, "barriers_ev": {"electrons": 1.269, "holes": 1.244}, "r2scan_gap_at_one_k_point_ev": 2.085, "largest_force_left_ev_angstrom": 0.088, "structure_from_learned_potential": {"lattice_angstrom": [[9.567, 5.524, 0.0], [-9.567, 5.524, 0.0], [0.0, 0.0, 47.021]], "sites_fractional": [["Ga", 0.9994, 0.507, 0.5967], ["Ga", 0.1701, 0.8336, 0.5982], ["Ga", 0.9982, 0.9962, 0.6003], ["Ga", 0.1693, 0.3333, 0.5984], ["Ga", 0.3332, 0.6658, 0.595], ["Ga", 0.3319, 0.1608, 0.5991], ["Ga", 0.5015, 0.498, 0.5944], ["Ga", 0.6613, 0.8272, 0.5956], ["Ga", 0.4964, 0.9962, 0.5982], ["Ga", 0.6675, 0.3367, 0.5988], ["Ga", 0.8313, 0.6663, 0.5948], ["Ga", 0.8319, 0.1661, 0.5905], ["N", 0.1672, 0.6667, 0.5826], ["N", 0.3338, 0.9991, 0.5824], ["N", 0.1629, 0.1631, 0.5854], ["N", 0.3321, 0.4963, 0.5819], ["N", 0.4999, 0.8333, 0.5825], ["N", 0.4987, 0.328, 0.5838], ["N", 0.6653, 0.6644, 0.5811], ["N", 0.8328, 0.9986, 0.5838], ["N", 0.6656, 0.1682, 0.5842], ["N", 0.8307, 0.4987, 0.582], ["N", 0.0015, 0.8345, 0.584], ["N", 0.001, 0.3358, 0.5849], ["Ga", 0.1669, 0.6677, 0.5415], ["Ga", 0.3331, 0.9999, 0.5419], ["Ga", 0.1665, 0.1657, 0.543], ["Ga", 0.3332, 0.4994, 0.5412], ["Ga", 0.4999, 0.8338, 0.5414], ["Ga", 0.4995, 0.3315, 0.5421], ["Ga", 0.6664, 0.666, 0.5405], ["Ga", 0.834, 0.9982, 0.5413], ["Ga", 0.6642, 0.1669, 0.5416], ["Ga", 0.8324, 0.4995, 0.5413], ["Ga", 0.0013, 0.8342, 0.5423], ["Ga", 0.0024, 0.3358, 0.5415], ["N", 0.0, 0.5, 0.5279], ["N", 0.1667, 0.8333, 0.5279], ["N", 0.0, 0.0, 0.5279], ["N", 0.1667, 0.3333, 0.5279], ["N", 0.3333, 0.6667, 0.5279], ["N", 0.3333, 0.1667, 0.5279], ["N", 0.5, 0.5, 0.5279], ["N", 0.6667, 0.8333, 0.5279], ["N", 0.5, 0.0, 0.5279], ["N", 0.6667, 0.3333, 0.5279], ["N", 0.8333, 0.6667, 0.5279], ["N", 0.8333, 0.1667, 0.5279], ["Ga", 0.0, 0.5, 0.4862], ["Ga", 0.1667, 0.8333, 0.4862], ["Ga", 0.0, 0.0, 0.4862], ["Ga", 0.1667, 0.3333, 0.4862], ["Ga", 0.3333, 0.6667, 0.4862], ["Ga", 0.3333, 0.1667, 0.4862], ["Ga", 0.5, 0.5, 0.4862], ["Ga", 0.6667, 0.8333, 0.4862], ["Ga", 0.5, 0.0, 0.4862], ["Ga", 0.6667, 0.3333, 0.4862], ["Ga", 0.8333, 0.6667, 0.4862], ["Ga", 0.8333, 0.1667, 0.4862], ["N", 0.1667, 0.6667, 0.4726], ["N", 0.3333, 1.0, 0.4726], ["N", 0.1667, 0.1667, 0.4726], ["N", 0.3333, 0.5, 0.4726], ["N", 0.5, 0.8333, 0.4726], ["N", 0.5, 0.3333, 0.4726], ["N", 0.6667, 0.6667, 0.4726], ["N", 0.8333, 1.0, 0.4726], ["N", 0.6667, 0.1667, 0.4726], ["N", 0.8333, 0.5, 0.4726], ["N", 0.0, 0.8333, 0.4726], ["N", 1.0, 0.3333, 0.4726], ["Ga", 0.1667, 0.6667, 0.431], ["Ga", 0.3333, 1.0, 0.431], ["Ga", 0.1667, 0.1667, 0.431], ["Ga", 0.3333, 0.5, 0.431], ["Ga", 0.5, 0.8333, 0.431], ["Ga", 0.5, 0.3333, 0.431], ["Ga", 0.6667, 0.6667, 0.431], ["Ga", 0.8333, 1.0, 0.431], ["Ga", 0.6667, 0.1667, 0.431], ["Ga", 0.8333, 0.5, 0.431], ["Ga", 0.0, 0.8333, 0.431], ["Ga", 1.0, 0.3333, 0.431], ["N", 0.0, 0.5, 0.4174], ["N", 0.1667, 0.8333, 0.4174], ["N", 0.0, 0.0, 0.4174], ["N", 0.1667, 0.3333, 0.4174], ["N", 0.3333, 0.6667, 0.4174], ["N", 0.3333, 0.1667, 0.4174], ["N", 0.5, 0.5, 0.4174], ["N", 0.6667, 0.8333, 0.4174], ["N", 0.5, 0.0, 0.4174], ["N", 0.6667, 0.3333, 0.4174], ["N", 0.8333, 0.6667, 0.4174], ["N", 0.8333, 0.1667, 0.4174], ["Ga", 0.0, 0.5, 0.3758], ["Ga", 0.1667, 0.8333, 0.3758], ["Ga", 0.0, 0.0, 0.3758], ["Ga", 0.1667, 0.3333, 0.3758], ["Ga", 0.3333, 0.6667, 0.3758], ["Ga", 0.3333, 0.1667, 0.3758], ["Ga", 0.5, 0.5, 0.3758], ["Ga", 0.6667, 0.8333, 0.3758], ["Ga", 0.5, 0.0, 0.3758], ["Ga", 0.6667, 0.3333, 0.3758], ["Ga", 0.8333, 0.6667, 0.3758], ["Ga", 0.8333, 0.1667, 0.3758], ["N", 0.1667, 0.6667, 0.3622], ["N", 0.3333, 1.0, 0.3622], ["N", 0.1667, 0.1667, 0.3622], ["N", 0.3333, 0.5, 0.3622], ["N", 0.5, 0.8333, 0.3622], ["N", 0.5, 0.3333, 0.3622], ["N", 0.6667, 0.6667, 0.3622], ["N", 0.8333, 1.0, 0.3622], ["N", 0.6667, 0.1667, 0.3622], ["N", 0.8333, 0.5, 0.3622], ["N", 0.0, 0.8333, 0.3622], ["N", 1.0, 0.3333, 0.3622], ["H", 0.3333, 1.0, 0.3405], ["H", 0.1667, 0.1667, 0.3405], ["H", 0.3333, 0.5, 0.3405], ["H", 0.5, 0.8333, 0.3405], ["H", 0.6667, 0.6667, 0.3405], ["H", 0.6667, 0.1667, 0.3405], ["H", 0.8333, 0.5, 0.3405], ["H", 0.0, 0.8333, 0.3405], ["H", 1.0, 0.3333, 0.3405], ["Ga", 0.9943, 0.5028, 0.0013], ["Ga", 0.1657, 0.8368, 0.0032], ["Ga", 0.0024, 0.999, 0.9973], ["Ga", 0.1623, 0.3369, 0.9984], ["Ga", 0.3345, 0.6676, 0.0012], ["Ga", 0.3372, 0.1766, 0.9972], ["Ga", 0.5027, 0.5029, 0.0034], ["Ga", 0.6687, 0.8355, 0.0004], ["Ga", 0.4995, 0.0003, 0.9999], ["Ga", 0.6657, 0.3354, 0.0016], ["Ga", 0.8349, 0.6709, 0.9995], ["Ga", 0.8322, 0.1705, 0.0003], ["N", 0.1673, 0.6668, 0.0138], ["N", 0.3354, 0.0079, 0.0131], ["N", 0.1667, 0.1712, 0.0113], ["N", 0.331, 0.499, 0.0135], ["N", 0.5011, 0.8346, 0.014], ["N", 0.4996, 0.3356, 0.0151], ["N", 0.6698, 0.6711, 0.0145], ["N", 0.8354, 0.0037, 0.0122], ["N", 0.664, 0.1663, 0.0136], ["N", 0.8304, 0.5037, 0.0148], ["N", 0.9992, 0.8347, 0.0148], ["N", 0.9986, 0.3368, 0.0141], ["Ga", 0.1666, 0.6662, 0.0555], ["Ga", 0.3345, 0.0026, 0.0548], ["Ga", 0.1669, 0.1671, 0.0537], ["Ga", 0.3321, 0.499, 0.0553], ["Ga", 0.5006, 0.8338, 0.0553], ["Ga", 0.4995, 0.3326, 0.0557], ["Ga", 0.6681, 0.6676, 0.0556], ["Ga", 0.8344, 0.0007, 0.0544], ["Ga", 0.6664, 0.1665, 0.0552], ["Ga", 0.8329, 0.5009, 0.0556], ["Ga", 0.9991, 0.8336, 0.0555], ["Ga", 0.0002, 0.3337, 0.0552], ["N", 0.0, 0.5, 0.0688], ["N", 0.1667, 0.8333, 0.0688], ["N", 0.0, 0.0, 0.0688], ["N", 0.1667, 0.3333, 0.0688], ["N", 0.3333, 0.6667, 0.0688], ["N", 0.3333, 0.1667, 0.0688], ["N", 0.5, 0.5, 0.0688], ["N", 0.6667, 0.8333, 0.0688], ["N", 0.5, 0.0, 0.0688], ["N", 0.6667, 0.3333, 0.0688], ["N", 0.8333, 0.6667, 0.0688], ["N", 0.8333, 0.1667, 0.0688], ["Ga", 0.0, 0.5, 0.1105], ["Ga", 0.1667, 0.8333, 0.1105], ["Ga", 0.0, 0.0, 0.1105], ["Ga", 0.1667, 0.3333, 0.1105], ["Ga", 0.3333, 0.6667, 0.1105], ["Ga", 0.3333, 0.1667, 0.1105], ["Ga", 0.5, 0.5, 0.1105], ["Ga", 0.6667, 0.8333, 0.1105], ["Ga", 0.5, 0.0, 0.1105], ["Ga", 0.6667, 0.3333, 0.1105], ["Ga", 0.8333, 0.6667, 0.1105], ["Ga", 0.8333, 0.1667, 0.1105], ["N", 0.1667, 0.6667, 0.1241], ["N", 0.3333, 1.0, 0.1241], ["N", 0.1667, 0.1667, 0.1241], ["N", 0.3333, 0.5, 0.1241], ["N", 0.5, 0.8333, 0.1241], ["N", 0.5, 0.3333, 0.1241], ["N", 0.6667, 0.6667, 0.1241], ["N", 0.8333, 1.0, 0.1241], ["N", 0.6667, 0.1667, 0.1241], ["N", 0.8333, 0.5, 0.1241], ["N", 0.0, 0.8333, 0.1241], ["N", 1.0, 0.3333, 0.1241], ["Ga", 0.1667, 0.6667, 0.1657], ["Ga", 0.3333, 1.0, 0.1657], ["Ga", 0.1667, 0.1667, 0.1657], ["Ga", 0.3333, 0.5, 0.1657], ["Ga", 0.5, 0.8333, 0.1657], ["Ga", 0.5, 0.3333, 0.1657], ["Ga", 0.6667, 0.6667, 0.1657], ["Ga", 0.8333, 1.0, 0.1657], ["Ga", 0.6667, 0.1667, 0.1657], ["Ga", 0.8333, 0.5, 0.1657], ["Ga", 0.0, 0.8333, 0.1657], ["Ga", 1.0, 0.3333, 0.1657], ["N", 0.0, 0.5, 0.1793], ["N", 0.1667, 0.8333, 0.1793], ["N", 0.0, 0.0, 0.1793], ["N", 0.1667, 0.3333, 0.1793], ["N", 0.3333, 0.6667, 0.1793], ["N", 0.3333, 0.1667, 0.1793], ["N", 0.5, 0.5, 0.1793], ["N", 0.6667, 0.8333, 0.1793], ["N", 0.5, 0.0, 0.1793], ["N", 0.6667, 0.3333, 0.1793], ["N", 0.8333, 0.6667, 0.1793], ["N", 0.8333, 0.1667, 0.1793], ["Ga", 0.0, 0.5, 0.2209], ["Ga", 0.1667, 0.8333, 0.2209], ["Ga", 0.0, 0.0, 0.2209], ["Ga", 0.1667, 0.3333, 0.2209], ["Ga", 0.3333, 0.6667, 0.2209], ["Ga", 0.3333, 0.1667, 0.2209], ["Ga", 0.5, 0.5, 0.2209], ["Ga", 0.6667, 0.8333, 0.2209], ["Ga", 0.5, 0.0, 0.2209], ["Ga", 0.6667, 0.3333, 0.2209], ["Ga", 0.8333, 0.6667, 0.2209], ["Ga", 0.8333, 0.1667, 0.2209], ["N", 0.1667, 0.6667, 0.2345], ["N", 0.3333, 1.0, 0.2345], ["N", 0.1667, 0.1667, 0.2345], ["N", 0.3333, 0.5, 0.2345], ["N", 0.5, 0.8333, 0.2345], ["N", 0.5, 0.3333, 0.2345], ["N", 0.6667, 0.6667, 0.2345], ["N", 0.8333, 1.0, 0.2345], ["N", 0.6667, 0.1667, 0.2345], ["N", 0.8333, 0.5, 0.2345], ["N", 0.0, 0.8333, 0.2345], ["N", 1.0, 0.3333, 0.2345], ["H", 0.3333, 1.0, 0.2562], ["H", 0.1667, 0.1667, 0.2562], ["H", 0.3333, 0.5, 0.2562], ["H", 0.5, 0.8333, 0.2562], ["H", 0.6667, 0.6667, 0.2562], ["H", 0.6667, 0.1667, 0.2562], ["H", 0.8333, 0.5, 0.2562], ["H", 0.0, 0.8333, 0.2562], ["H", 1.0, 0.3333, 0.2562], ["O", 0.9168, 0.273, 0.7206], ["O", 0.0473, 0.1557, 0.8559], ["Ta", 0.0055, 0.4975, 0.7238], ["Ta", 0.3457, 0.9931, 0.6583], ["O", 0.1945, 0.4773, 0.722], ["Ta", 0.2829, 0.0258, 0.8306], ["O", 0.3035, 0.303, 0.8694], ["O", 0.1431, 0.6806, 0.7184], ["O", 0.5931, 0.6736, 0.7913], ["O", 0.8744, 0.5447, 0.7373], ["O", 0.269, 0.3821, 0.7937], ["Ta", 0.8064, 0.8197, 0.6581], ["O", 0.9737, 0.483, 0.9121], ["O", 0.8595, 0.7025, 0.6841], ["O", 0.3647, 0.3892, 0.6921], ["O", 0.6569, 0.8045, 0.961], ["O", 0.4956, 0.9935, 0.6361], ["O", 0.5043, 0.7377, 0.7319], ["O", 0.362, 0.6645, 0.9613], ["Ta", 0.9292, 0.3553, 0.7964], ["O", 0.6047, 0.6593, 0.8654], ["O", 0.5309, 0.7938, 0.9084], ["O", 0.9338, 0.2117, 0.9089], ["O", 0.1909, 0.355, 0.6376], ["O", 0.2096, 0.4831, 0.845], ["Al", 0.5498, 0.8511, 0.6969], ["O", 0.1816, 0.9833, 0.865], ["Ta", 0.3737, 0.5301, 0.7187], ["Ta", 0.9359, 0.0691, 0.8886], ["Ta", 0.2045, 0.6459, 0.8322], ["O", 0.4826, 0.9645, 0.961], ["O", 0.2356, 0.9578, 0.6926], ["O", 0.7114, 0.4951, 0.919], ["Ta", 0.5003, 0.4558, 0.873], ["O", 0.8159, 0.6671, 0.634], ["O", 0.0262, 0.5322, 0.8167], ["O", 0.3367, 0.8963, 0.7502], ["Ta", 0.7885, 0.1214, 0.7403], ["Ta", 0.6563, 0.7936, 0.7582], ["O", 0.462, 0.0788, 0.8054], ["O", 0.6358, 0.014, 0.7186], ["O", 0.5749, 0.9065, 0.7787], ["Ta", 0.4642, 0.4755, 0.7915], ["O", 0.4045, 0.8681, 0.6885], ["Ta", 0.4889, 0.3003, 0.6997], ["Al", 0.0893, 0.6567, 0.8996], ["O", 0.666, 0.465, 0.6954], ["O", 0.3412, 0.6417, 0.6332], ["Ta", 0.5073, 0.6728, 0.9407], ["O", 0.3154, 0.6973, 0.7959], ["Ta", 0.5399, 0.385, 0.9396], ["O", 0.9974, 0.7278, 0.9175], ["O", 0.3294, 0.1341, 0.6371], ["O", 0.4941, 0.4923, 0.634], ["Ta", 0.5802, 0.8121, 0.8701], ["Ta", 0.3558, 0.5052, 0.6523], ["Ta", 0.4013, 0.8876, 0.7849], ["O", 0.8358, 0.2088, 0.9618], ["Ta", 0.1965, 0.3104, 0.8325], ["O", 0.2356, 0.1522, 0.817], ["Al", 0.9401, 0.8359, 0.9368], ["O", 0.8503, 0.6809, 0.9604], ["O", 0.4415, 0.1431, 0.8547], ["O", 0.3205, 0.0203, 0.9165], ["O", 0.7612, 0.2976, 0.8233], ["O", 0.1359, 0.6892, 0.8641], ["O", 0.5569, 0.3708, 0.797], ["O", 0.4647, 0.2915, 0.9025], ["O", 0.6657, 0.7966, 0.6334], ["O", 0.96, 0.495, 0.9624], ["O", 0.7295, 0.6975, 0.7394], ["Al", 0.8757, 0.5621, 0.9365], ["O", 0.0214, 0.272, 0.8117], ["O", 0.8779, 0.9004, 0.9081], ["O", 0.4978, 0.1653, 0.6797], ["O", 0.4286, 0.786, 0.8494], ["O", 0.4455, 0.482, 0.7512], ["O", 0.7007, 0.374, 0.6375], ["O", 0.7741, 0.2108, 0.7732], ["O", 0.1314, 0.3663, 0.9595], ["O", 0.9168, 0.4686, 0.6871], ["O", 0.7142, 0.8636, 0.6867], ["O", 0.9838, 0.547, 0.6338], ["O", 0.9542, 0.9691, 0.6393], ["Ta", 0.2774, 0.1313, 0.8924], ["Ta", 0.3196, 0.8815, 0.9392], ["O", 0.3821, 0.2345, 0.9598], ["O", 0.1994, 0.8496, 0.636], ["O", 0.0214, 0.4467, 0.7642], ["O", 0.4742, 0.2515, 0.7354], ["Ta", 0.9764, 0.3452, 0.9402], ["Al", 0.7885, 0.6101, 0.7168], ["Al", 0.2769, 0.8536, 0.7133], ["O", 0.2566, 0.729, 0.9153], ["O", 0.4808, 0.5235, 0.9119], ["O", 0.232, 0.8491, 0.8148], ["O", 0.66, 0.3546, 0.9632], ["Ta", 0.8405, 0.5252, 0.6574], ["O", 0.0109, 0.9744, 0.9602], ["O", 0.8204, 0.974, 0.7542], ["O", 0.4381, 0.6438, 0.6845], ["Ta", 0.5856, 0.2682, 0.8257], ["O", 0.7518, 0.9824, 0.8679], ["O", 0.5193, 0.5227, 0.9634], ["O", 0.1786, 0.8318, 0.9644], ["O", 0.6216, 0.4063, 0.8549], ["O", 0.4295, 0.4613, 0.8337], ["O", 0.1251, 0.1222, 0.9083]]}, "structure_after_r2scan": {"lattice_angstrom": [[9.567, 5.524, 0.0], [-9.567, 5.524, 0.0], [0.0, 0.0, 47.021]], "sites_fractional": [["Ga", 1.0, 0.5061, 0.5964], ["Ga", 0.1706, 0.8328, 0.5982], ["Ga", 0.9984, 0.995, 0.6001], ["Ga", 0.1694, 0.332, 0.5982], ["Ga", 0.3339, 0.6649, 0.5951], ["Ga", 0.333, 0.1595, 0.5994], ["Ga", 0.5016, 0.4969, 0.5943], ["Ga", 0.6623, 0.8263, 0.5956], ["Ga", 0.4969, 0.995, 0.5979], ["Ga", 0.6682, 0.3357, 0.5985], ["Ga", 0.8315, 0.6649, 0.5947], ["Ga", 0.8324, 0.1654, 0.5909], ["N", 0.1681, 0.6662, 0.5827], ["N", 0.3344, 0.9983, 0.5824], ["N", 0.164, 0.1621, 0.5854], ["N", 0.3325, 0.4955, 0.5819], ["N", 0.5007, 0.832, 0.5825], ["N", 0.4991, 0.3272, 0.5838], ["N", 0.6656, 0.6633, 0.5811], ["N", 0.8335, 0.9979, 0.5838], ["N", 0.6659, 0.167, 0.5841], ["N", 0.8315, 0.4982, 0.5819], ["N", 0.0018, 0.8333, 0.584], ["N", 0.0015, 0.335, 0.5848], ["Ga", 0.1672, 0.6678, 0.5416], ["Ga", 0.3332, 0.9999, 0.5419], ["Ga", 0.1668, 0.1656, 0.543], ["Ga", 0.3332, 0.4995, 0.5412], ["Ga", 0.4998, 0.8336, 0.5415], ["Ga", 0.4994, 0.3314, 0.5422], ["Ga", 0.6664, 0.6659, 0.5406], ["Ga", 0.834, 0.9981, 0.5414], ["Ga", 0.6643, 0.1668, 0.5416], ["Ga", 0.8325, 0.4995, 0.5412], ["Ga", 0.0014, 0.834, 0.5423], ["Ga", 0.0024, 0.3356, 0.5416], ["N", 0.0, 0.5, 0.5279], ["N", 0.1667, 0.8333, 0.5279], ["N", 0.0, 0.0, 0.5279], ["N", 0.1667, 0.3333, 0.5279], ["N", 0.3333, 0.6667, 0.5279], ["N", 0.3333, 0.1667, 0.5279], ["N", 0.5, 0.5, 0.5279], ["N", 0.6667, 0.8333, 0.5279], ["N", 0.5, 0.0, 0.5279], ["N", 0.6667, 0.3333, 0.5279], ["N", 0.8333, 0.6667, 0.5279], ["N", 0.8333, 0.1667, 0.5279], ["Ga", 0.0, 0.5, 0.4862], ["Ga", 0.1667, 0.8333, 0.4862], ["Ga", 0.0, 0.0, 0.4862], ["Ga", 0.1667, 0.3333, 0.4862], ["Ga", 0.3333, 0.6667, 0.4862], ["Ga", 0.3333, 0.1667, 0.4862], ["Ga", 0.5, 0.5, 0.4862], ["Ga", 0.6667, 0.8333, 0.4862], ["Ga", 0.5, 0.0, 0.4862], ["Ga", 0.6667, 0.3333, 0.4862], ["Ga", 0.8333, 0.6667, 0.4862], ["Ga", 0.8333, 0.1667, 0.4862], ["N", 0.1667, 0.6667, 0.4726], ["N", 0.3333, 1.0, 0.4726], ["N", 0.1667, 0.1667, 0.4726], ["N", 0.3333, 0.5, 0.4726], ["N", 0.5, 0.8333, 0.4726], ["N", 0.5, 0.3333, 0.4726], ["N", 0.6667, 0.6667, 0.4726], ["N", 0.8333, 1.0, 0.4726], ["N", 0.6667, 0.1667, 0.4726], ["N", 0.8333, 0.5, 0.4726], ["N", 0.0, 0.8333, 0.4726], ["N", 1.0, 0.3333, 0.4726], ["Ga", 0.1667, 0.6667, 0.431], ["Ga", 0.3333, 1.0, 0.431], ["Ga", 0.1667, 0.1667, 0.431], ["Ga", 0.3333, 0.5, 0.431], ["Ga", 0.5, 0.8333, 0.431], ["Ga", 0.5, 0.3333, 0.431], ["Ga", 0.6667, 0.6667, 0.431], ["Ga", 0.8333, 1.0, 0.431], ["Ga", 0.6667, 0.1667, 0.431], ["Ga", 0.8333, 0.5, 0.431], ["Ga", 0.0, 0.8333, 0.431], ["Ga", 1.0, 0.3333, 0.431], ["N", 0.0, 0.5, 0.4174], ["N", 0.1667, 0.8333, 0.4174], ["N", 0.0, 0.0, 0.4174], ["N", 0.1667, 0.3333, 0.4174], ["N", 0.3333, 0.6667, 0.4174], ["N", 0.3333, 0.1667, 0.4174], ["N", 0.5, 0.5, 0.4174], ["N", 0.6667, 0.8333, 0.4174], ["N", 0.5, 0.0, 0.4174], ["N", 0.6667, 0.3333, 0.4174], ["N", 0.8333, 0.6667, 0.4174], ["N", 0.8333, 0.1667, 0.4174], ["Ga", 0.0, 0.5, 0.3758], ["Ga", 0.1667, 0.8333, 0.3758], ["Ga", 0.0, 0.0, 0.3758], ["Ga", 0.1667, 0.3333, 0.3758], ["Ga", 0.3333, 0.6667, 0.3758], ["Ga", 0.3333, 0.1667, 0.3758], ["Ga", 0.5, 0.5, 0.3758], ["Ga", 0.6667, 0.8333, 0.3758], ["Ga", 0.5, 0.0, 0.3758], ["Ga", 0.6667, 0.3333, 0.3758], ["Ga", 0.8333, 0.6667, 0.3758], ["Ga", 0.8333, 0.1667, 0.3758], ["N", 0.1667, 0.6667, 0.3622], ["N", 0.3333, 1.0, 0.3622], ["N", 0.1667, 0.1667, 0.3622], ["N", 0.3333, 0.5, 0.3622], ["N", 0.5, 0.8333, 0.3622], ["N", 0.5, 0.3333, 0.3622], ["N", 0.6667, 0.6667, 0.3622], ["N", 0.8333, 1.0, 0.3622], ["N", 0.6667, 0.1667, 0.3622], ["N", 0.8333, 0.5, 0.3622], ["N", 0.0, 0.8333, 0.3622], ["N", 1.0, 0.3333, 0.3622], ["H", 0.3333, 1.0, 0.3405], ["H", 0.1667, 0.1667, 0.3405], ["H", 0.3333, 0.5, 0.3405], ["H", 0.5, 0.8333, 0.3405], ["H", 0.6667, 0.6667, 0.3405], ["H", 0.6667, 0.1667, 0.3405], ["H", 0.8333, 0.5, 0.3405], ["H", 0.0, 0.8333, 0.3405], ["H", 1.0, 0.3333, 0.3405], ["Ga", 0.996, 0.5026, 0.0011], ["Ga", 0.166, 0.8367, 0.0025], ["Ga", 0.002, 0.9974, 0.9968], ["Ga", 0.1624, 0.3362, 0.9984], ["Ga", 0.3347, 0.6682, 0.0016], ["Ga", 0.3393, 0.1746, 0.9977], ["Ga", 0.502, 0.5026, 0.0037], ["Ga", 0.6681, 0.8342, 0.0002], ["Ga", 0.4992, 0.9994, 0.9994], ["Ga", 0.6687, 0.3389, 0.0], ["Ga", 0.8348, 0.67, 0.9998], ["Ga", 0.8317, 0.17, 0.0003], ["N", 0.1677, 0.6675, 0.0137], ["N", 0.3356, 0.0063, 0.0131], ["N", 0.168, 0.1703, 0.0109], ["N", 0.3306, 0.499, 0.0136], ["N", 0.502, 0.8349, 0.0141], ["N", 0.5021, 0.3363, 0.0147], ["N", 0.6695, 0.6704, 0.0145], ["N", 0.8352, 0.0029, 0.0119], ["N", 0.6636, 0.1681, 0.0128], ["N", 0.8323, 0.5037, 0.0147], ["N", 0.9998, 0.8342, 0.0146], ["N", 0.9989, 0.3359, 0.0141], ["Ga", 0.1664, 0.6664, 0.0554], ["Ga", 0.3344, 0.0019, 0.0548], ["Ga", 0.1669, 0.167, 0.0536], ["Ga", 0.3319, 0.4991, 0.0554], ["Ga", 0.5008, 0.834, 0.0554], ["Ga", 0.5002, 0.3327, 0.0556], ["Ga", 0.6681, 0.6677, 0.0556], ["Ga", 0.8343, 0.0005, 0.0543], ["Ga", 0.666, 0.167, 0.0548], ["Ga", 0.8329, 0.5007, 0.0555], ["Ga", 0.9993, 0.8335, 0.0554], ["Ga", 0.0002, 0.3337, 0.0552], ["N", 0.0, 0.5, 0.0688], ["N", 0.1667, 0.8333, 0.0688], ["N", 0.0, 0.0, 0.0688], ["N", 0.1667, 0.3333, 0.0688], ["N", 0.3333, 0.6667, 0.0688], ["N", 0.3333, 0.1667, 0.0688], ["N", 0.5, 0.5, 0.0688], ["N", 0.6667, 0.8333, 0.0688], ["N", 0.5, 0.0, 0.0688], ["N", 0.6667, 0.3333, 0.0688], ["N", 0.8333, 0.6667, 0.0688], ["N", 0.8333, 0.1667, 0.0688], ["Ga", 0.0, 0.5, 0.1105], ["Ga", 0.1667, 0.8333, 0.1105], ["Ga", 0.0, 0.0, 0.1105], ["Ga", 0.1667, 0.3333, 0.1105], ["Ga", 0.3333, 0.6667, 0.1105], ["Ga", 0.3333, 0.1667, 0.1105], ["Ga", 0.5, 0.5, 0.1105], ["Ga", 0.6667, 0.8333, 0.1105], ["Ga", 0.5, 0.0, 0.1105], ["Ga", 0.6667, 0.3333, 0.1105], ["Ga", 0.8333, 0.6667, 0.1105], ["Ga", 0.8333, 0.1667, 0.1105], ["N", 0.1667, 0.6667, 0.1241], ["N", 0.3333, 1.0, 0.1241], ["N", 0.1667, 0.1667, 0.1241], ["N", 0.3333, 0.5, 0.1241], ["N", 0.5, 0.8333, 0.1241], ["N", 0.5, 0.3333, 0.1241], ["N", 0.6667, 0.6667, 0.1241], ["N", 0.8333, 1.0, 0.1241], ["N", 0.6667, 0.1667, 0.1241], ["N", 0.8333, 0.5, 0.1241], ["N", 0.0, 0.8333, 0.1241], ["N", 1.0, 0.3333, 0.1241], ["Ga", 0.1667, 0.6667, 0.1657], ["Ga", 0.3333, 1.0, 0.1657], ["Ga", 0.1667, 0.1667, 0.1657], ["Ga", 0.3333, 0.5, 0.1657], ["Ga", 0.5, 0.8333, 0.1657], ["Ga", 0.5, 0.3333, 0.1657], ["Ga", 0.6667, 0.6667, 0.1657], ["Ga", 0.8333, 1.0, 0.1657], ["Ga", 0.6667, 0.1667, 0.1657], ["Ga", 0.8333, 0.5, 0.1657], ["Ga", 0.0, 0.8333, 0.1657], ["Ga", 1.0, 0.3333, 0.1657], ["N", 0.0, 0.5, 0.1793], ["N", 0.1667, 0.8333, 0.1793], ["N", 0.0, 0.0, 0.1793], ["N", 0.1667, 0.3333, 0.1793], ["N", 0.3333, 0.6667, 0.1793], ["N", 0.3333, 0.1667, 0.1793], ["N", 0.5, 0.5, 0.1793], ["N", 0.6667, 0.8333, 0.1793], ["N", 0.5, 0.0, 0.1793], ["N", 0.6667, 0.3333, 0.1793], ["N", 0.8333, 0.6667, 0.1793], ["N", 0.8333, 0.1667, 0.1793], ["Ga", 0.0, 0.5, 0.2209], ["Ga", 0.1667, 0.8333, 0.2209], ["Ga", 0.0, 0.0, 0.2209], ["Ga", 0.1667, 0.3333, 0.2209], ["Ga", 0.3333, 0.6667, 0.2209], ["Ga", 0.3333, 0.1667, 0.2209], ["Ga", 0.5, 0.5, 0.2209], ["Ga", 0.6667, 0.8333, 0.2209], ["Ga", 0.5, 0.0, 0.2209], ["Ga", 0.6667, 0.3333, 0.2209], ["Ga", 0.8333, 0.6667, 0.2209], ["Ga", 0.8333, 0.1667, 0.2209], ["N", 0.1667, 0.6667, 0.2345], ["N", 0.3333, 1.0, 0.2345], ["N", 0.1667, 0.1667, 0.2345], ["N", 0.3333, 0.5, 0.2345], ["N", 0.5, 0.8333, 0.2345], ["N", 0.5, 0.3333, 0.2345], ["N", 0.6667, 0.6667, 0.2345], ["N", 0.8333, 1.0, 0.2345], ["N", 0.6667, 0.1667, 0.2345], ["N", 0.8333, 0.5, 0.2345], ["N", 0.0, 0.8333, 0.2345], ["N", 1.0, 0.3333, 0.2345], ["H", 0.3333, 1.0, 0.2562], ["H", 0.1667, 0.1667, 0.2562], ["H", 0.3333, 0.5, 0.2562], ["H", 0.5, 0.8333, 0.2562], ["H", 0.6667, 0.6667, 0.2562], ["H", 0.6667, 0.1667, 0.2562], ["H", 0.8333, 0.5, 0.2562], ["H", 0.0, 0.8333, 0.2562], ["H", 1.0, 0.3333, 0.2562], ["O", 0.9185, 0.2625, 0.7207], ["O", 0.0454, 0.1473, 0.856], ["Ta", 0.0045, 0.4883, 0.7234], ["Ta", 0.3488, 0.9885, 0.6584], ["O", 0.1948, 0.4701, 0.7216], ["Ta", 0.2748, 0.0135, 0.8294], ["O", 0.3026, 0.2896, 0.8689], ["O", 0.1409, 0.6717, 0.7175], ["O", 0.5969, 0.666, 0.7919], ["O", 0.8726, 0.5342, 0.7369], ["O", 0.2705, 0.3775, 0.7941], ["Ta", 0.8089, 0.8152, 0.6579], ["O", 0.9536, 0.4617, 0.9118], ["O", 0.8636, 0.6962, 0.684], ["O", 0.3655, 0.3819, 0.6918], ["O", 0.6491, 0.7958, 0.9609], ["O", 0.4962, 0.9865, 0.6359], ["O", 0.5043, 0.7288, 0.7318], ["O", 0.3564, 0.6702, 0.9614], ["Ta", 0.9278, 0.3459, 0.7965], ["O", 0.5991, 0.6485, 0.8669], ["O", 0.5217, 0.786, 0.9087], ["O", 0.9387, 0.2011, 0.9096], ["O", 0.19, 0.3518, 0.6374], ["O", 0.2085, 0.4733, 0.8454], ["Al", 0.5496, 0.8412, 0.6973], ["O", 0.1743, 0.9693, 0.8637], ["Ta", 0.3741, 0.5212, 0.7188], ["Ta", 0.937, 0.0586, 0.8888], ["Ta", 0.2027, 0.6361, 0.833], ["O", 0.4804, 0.9607, 0.9608], ["O", 0.2399, 0.9532, 0.6928], ["O", 0.6983, 0.4935, 0.9164], ["Ta", 0.4987, 0.4446, 0.8734], ["O", 0.815, 0.662, 0.6339], ["O", 0.0265, 0.5224, 0.8168], ["O", 0.3351, 0.8819, 0.7501], ["Ta", 0.7896, 0.1108, 0.7404], ["Ta", 0.6559, 0.7827, 0.7583], ["O", 0.4573, 0.0654, 0.8058], ["O", 0.6364, 0.0047, 0.7188], ["O", 0.573, 0.8953, 0.7784], ["Ta", 0.4652, 0.4682, 0.792], ["O", 0.4052, 0.8595, 0.6884], ["Ta", 0.4898, 0.2936, 0.6984], ["Al", 0.0731, 0.6374, 0.9001], ["O", 0.667, 0.4591, 0.6945], ["O", 0.3431, 0.6393, 0.6332], ["Ta", 0.4979, 0.666, 0.941], ["O", 0.316, 0.6863, 0.7969], ["Ta", 0.5326, 0.3838, 0.9388], ["O", 0.9832, 0.7083, 0.9183], ["O", 0.3336, 0.1321, 0.6374], ["O", 0.4928, 0.4898, 0.6337], ["Ta", 0.5781, 0.8039, 0.8707], ["Ta", 0.3547, 0.5013, 0.6523], ["Ta", 0.3992, 0.8752, 0.7851], ["O", 0.8322, 0.2038, 0.9616], ["Ta", 0.1963, 0.3013, 0.8324], ["O", 0.2275, 0.1406, 0.8159], ["Al", 0.935, 0.8234, 0.9368], ["O", 0.8407, 0.6724, 0.9607], ["O", 0.4311, 0.1316, 0.8544], ["O", 0.3224, 0.9987, 0.9144], ["O", 0.7582, 0.2878, 0.8231], ["O", 0.1293, 0.6748, 0.8649], ["O", 0.5543, 0.3585, 0.797], ["O", 0.461, 0.281, 0.9027], ["O", 0.6695, 0.7954, 0.6332], ["O", 0.9645, 0.4923, 0.9623], ["O", 0.7283, 0.687, 0.7389], ["Al", 0.8531, 0.5408, 0.9382], ["O", 0.0213, 0.2633, 0.8115], ["O", 0.8754, 0.8878, 0.9078], ["O", 0.5034, 0.1583, 0.6793], ["O", 0.4275, 0.7796, 0.8498], ["O", 0.4463, 0.4762, 0.7516], ["O", 0.7015, 0.3714, 0.6371], ["O", 0.7743, 0.2001, 0.773], ["O", 0.1314, 0.3606, 0.9594], ["O", 0.917, 0.458, 0.6865], ["O", 0.7144, 0.8546, 0.6869], ["O", 0.985, 0.5444, 0.6337], ["O", 0.9559, 0.9652, 0.6391], ["Ta", 0.2795, 0.1139, 0.8914], ["Ta", 0.3172, 0.8619, 0.939], ["O", 0.3952, 0.2266, 0.9602], ["O", 0.2004, 0.8474, 0.636], ["O", 0.0181, 0.4374, 0.764], ["O", 0.4762, 0.2487, 0.7341], ["Ta", 0.9745, 0.3382, 0.9402], ["Al", 0.7888, 0.6019, 0.7163], ["Al", 0.2774, 0.8442, 0.7131], ["O", 0.2388, 0.7028, 0.9161], ["O", 0.4668, 0.5093, 0.9127], ["O", 0.2259, 0.8355, 0.8144], ["O", 0.6799, 0.3805, 0.9614], ["Ta", 0.8416, 0.5206, 0.6573], ["O", 0.0048, 0.9645, 0.9599], ["O", 0.82, 0.9623, 0.7544], ["O", 0.4385, 0.6361, 0.6847], ["Ta", 0.582, 0.2564, 0.8257], ["O", 0.7502, 0.9727, 0.8686], ["O", 0.5046, 0.5142, 0.9637], ["O", 0.1787, 0.8305, 0.9636], ["O", 0.6179, 0.3942, 0.8548], ["O", 0.4307, 0.4523, 0.8341], ["O", 0.1271, 0.1043, 0.9074]]}, "definitions": "The barrier for holes is the channel's valence edge less the insulator's, and that for electrons is the insulator's conduction edge less the channel's. By our own rule, the glass's valence edge passes over one filled level for every 20 anions, which in oxides usually puts it 0.2 to 0.7 eV under the highest, and with nitrogen can put it further. Its conduction edge passes over up to as many empty levels that are spread over fewer than ten atoms.", "run_times": ["r²SCAN and HSE06 on the channel's crystal (4 atoms): 11 s on 16 vCPUs (Intel Xeon).", "melt, quench and vibrations of the glass with PET-MAD, 6 runs (99 atoms): 953 to 1,958 s each on 4 vCPUs (AMD EPYC, Intel Xeon).", "r²SCAN relaxation of the glass in the DFT code, 6 runs (99 atoms): 158 to 726 s each on 16 vCPUs (AMD EPYC, Intel Xeon).", "levels of the glass in the DFT code, once with HSE06 and twice with dielectric-dependent PBE0, 6 runs (99 atoms): 234 to 569 s each on 16 vCPUs (AMD EPYC, Intel Xeon).", "melt and quench of the insulator on the channel with PET-MAD, 10 runs (276 atoms): 786 to 1,483 s each on 16 vCPUs (AMD EPYC, Intel Xeon).", "r²SCAN relaxation of the stack in the DFT code, 10 runs (366 atoms): 371 to 963 s each on 16 vCPUs (AMD EPYC, Intel Xeon)."]}